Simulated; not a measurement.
{"formula": "Ba8SrIn2", "space_group": "Imm2", "property": "plasma frequency and Fermi velocity", "method": {"name": "r²SCAN", "program": "The DFT code and BoltzTraP2 26.3.1", "known_error": "In our tests on 28 metals, its plasma frequencies missed the measured ones by 13% in the median and were mostly too high, most of all in the magnets Fe and FeSn, at 1.7 and 2.6 times the measured."}, "notes": ["BoltzTraP2 interpolated the bands from 454 irreducible k-points. The sums over the Fermi surface are at 300 K, without spin–orbit coupling. The plasma frequency is Drude's, unscreened. All electrons are taken to have one mean free path λ, which isn't calculated. Correlations that make electrons heavier are left out.", "These are the figures of the magnetic order that is given, and can change much with that order."], "caution": "The crystal's structure or ground state is in some doubt; see the notes after the results.", "structure": {"cell": {"a": 6.46, "b": 20.634, "c": 8.716}, "sites": [["Ba", "2a", 0, 0, 0], ["Ba", "2b", 0, 0.5, 0.2513], ["Ba", "4d", 0, 0.1763, 0.6483], ["Ba", "4d", 0, 0.2069, 0.101], ["Ba", "4d", 0, 0.3919, 0.7877], ["Sr", "2a", 0, 0, 0.446], ["In", "4d", 0, 0.3345, 0.3942]], "relaxed_in": "r²SCAN", "starting_structure": "a calculated one from the Alexandria database"}, "values": {"plasma_frequency_eV": 0.77, "rms_fermi_velocity_1e5_m_per_s": 1.31, "resistivity_times_mean_free_path_1e-16_ohm_m2": 117, "lowest_plasma_frequency_eV": 0.64, "highest_plasma_frequency_eV": 0.83, "resistivity_times_mean_free_path_along_best_axis_1e-16_ohm_m2": 96.7, "resistivity_times_mean_free_path_along_worst_axis_1e-16_ohm_m2": 171, "spin_polarisation_of_current_percent": 82}, "ground_state": {"method": "r²SCAN", "program": "dft", "energy_above_hull_meV_per_atom": 84, "magnetic_order": "ferromagnetic"}, "notes_on_the_results": {"notes": ["The plasma frequency is 0.83 eV along c, 0.83 along a and 0.64 along b, with a root mean square of 0.77.", "The resistivity times λ is 96.7 × 10⁻¹⁶ Ω m² along a, 106 along c and 171 along b, with a harmonic mean of 117.", "The mean plasma frequency is 0.74 eV for the majority spin and 0.23 eV for the minority spin, which add in squares. In these sums the two spins have 0.62 and 0.09 states per eV and atom, with root-mean-square velocities of 1.34 and 1.10 × 10⁵ m/s. With one relaxation time, the current's spin polarisation is 82%, in favour of the majority spin.", "The remaining notes are on the crystal's structure and ground state.", "DFT often gives a metal weak moments that the real one lacks, so this one's may not be real."]}, "run_times": {"this_property": ["r²SCAN single point with band energies, 7 runs (11 atoms, 200 k-points, spin-polarised): from 69 s (bands at 31 k-points) to 2.8 min (bands at 320 k-points) on 16 vCPUs (AMD EPYC), summing to 13 min.", "BoltzTraP2, band interpolation and Boltzmann transport, 4 runs (11 atoms, 18 bands): from 3 s (31 irreducible k-points) to 5 s (454 irreducible k-points) on 4 vCPUs (Intel Xeon), summing to 14 s.", "Together these used 3.5 vCPU-hours."]}}